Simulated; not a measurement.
{"formula": "LiBC", "space_group": "P6_3/mmc", "property": "elastic stiffness", "method": {"name": "r²SCAN, from the stresses under strains of about 1% with the atoms relaxed, at 0 K", "program": "dft", "known_error": "In our tests of r²SCAN on semiconductors and insulators without moments, the bulk modulus was typically 6% from the measured one (167 crystals), and the shear modulus 4%, mostly too high (57)."}, "notes": ["The constants are the independent ones, in Voigt's notation, with x along a and y in the plane of a and b.", "The first three moduli are a polycrystal's, as Hill's means of Reuss's and Voigt's bounds, and they give the sound speeds and the Debye temperature. The hydrostatic bulk modulus is a single crystal's, in the limit of zero pressure. The minimum conductivity is Cahill's estimate of what vibrations alone would carry in the same solid fully disordered, at high temperature, and isn't the crystal's.", "An elastically stable crystal can still have unstable vibrations."], "caution": "Some of these results are doubtful; see the notes after them.", "structure": {"cell": {"a": 2.74, "c": 7.003}, "sites": [["Li", "2a", 0, 0, 0], ["B", "2c", "1/3", "2/3", 0.25], ["C", "2d", "1/3", "2/3", 0.75]], "relaxed_in": "r²SCAN", "starting_structure": "a calculated one from the Materials Project"}, "values": {"bulk_modulus_GPa": 159, "shear_modulus_GPa": 140, "young_modulus_GPa": 324, "poisson_ratio": 0.16, "elastically_stable": true, "elastic_constants_GPa": {"C11": 671, "C12": 88.9, "C13": -6.6, "C33": 203, "C44": 56.7}, "density_g_per_cm3": 2.17, "hydrostatic_bulk_modulus_GPa": 129, "bulk_modulus_bounds_GPa": [129, 188], "shear_modulus_bounds_GPa": [101, 179], "universal_anisotropy_index": 4.3, "bulk_over_shear_modulus": 1.13, "young_moduli_along_x_y_z_GPa": [659, 659, 202], "linear_compressibilities_along_x_y_z_per_TPa": [1.36, 1.36, 5.03], "longitudinal_sound_speed_km_per_s": 12.6, "transverse_sound_speed_km_per_s": 8.03, "mean_sound_speed_km_per_s": 8.83, "debye_temperature_K": 1337, "minimum_lattice_thermal_conductivity_W_per_m_K": 4.1}, "ground_state": {"method": "r²SCAN", "program": "dft", "energy_above_hull_meV_per_atom": 0, "magnetic_order": "none"}, "notes_on_the_results": {"notes": ["The crystal is so anisotropic that its polycrystal's moduli are only a rough guide.", "The remaining notes are on the crystal's structure and ground state.", "At its size, the gap in r²SCAN is typically 20 to 40% too narrow, by our tests, and can be under half the real one."]}, "run_times": {"this_property": ["r²SCAN relaxation in a fixed cell for the elastic constants, 4 runs (6 atoms, 484 k-points): from 4 s (1 step) to 10 s (3 steps) on 4 vCPUs, summing to 26 s."]}}